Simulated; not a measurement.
{"property": "capture of carriers at a defect's level", "host": "4H-SiC", "formula": "SiC", "space_group": "P6_3mc", "defect": "Mg on a site of Si next to vanadium (V, which isn't a vacancy) on a site of Si", "symbol": "Mg_Si–V_Si", "level": "(+1/0)", "lies_on": "the hexagonal site of Si and the quasi-cubic site of Si", "series": ["Capture at the levels of Mg_Si–V_Si in 4H-SiC", "Capture at the (+1/0) level of Mg_Si in 4H-SiC, alone and with a neighbouring defect", "Capture at the (+1/0) level of V_Si in 4H-SiC, alone and with a neighbouring defect"], "method": "Every value is calculated by DFT, and not measured, in our plane-wave PAW DFT code. Each is under its method's name: the screened hybrid HSE06; DD-r²SCAN, which is r²SCAN with a share of 1/ε∞ = 0.151 of unscreened exact exchange; the middle-range hybrid HISS; or plain r²SCAN, whose gap is too narrow. The cell has 160 sites, on r²SCAN's lattice, with a shifted 2×2×2 k-mesh and smooth cutoffs centred on 390 eV (HSE06, DD-r²SCAN, HISS and r²SCAN). Each charge's start came from a search of many sites, shapes and spins in r²SCAN and HSE06, on an earlier build. HSE06 relaxed those starts. To find two states that a downhill path joins, one charge's structure is then given the other charge and relaxed. Each method relaxed both states at those spins, and followed each along the line through the minima, with closed shells kept unpolarised. Lower electronic states were searched for at both minima's structures, and not at the other points. The points take a looser SCF tolerance than the default, which moved a test's energy by under 0.2 meV. Where the carrier leaves its orbital on the defect, the difference of the two curves is extended as a straight line. Levels have Kumagai and Oba's correction (Phys. Rev. B 89, 195205), and count from that method's own band edges. The ions beyond the cell are added, as a second vibration that a point charge displaces, to the relaxation energies, Huang–Rhys factors, light, barriers and cross-sections. Cross-sections follow Alkauskas, Yan and Van de Walle (Phys. Rev. B 90, 075202), on each method's anharmonic curves. All take HSE06's electron–phonon coupling with the bands within 26 meV of the edge, uncorrected for the cell's charge, and a point charge's Sommerfeld factor at HSE06's harmonic mean mass. That analysis is by our own code. There is no spin–orbit coupling, dispersion term, vibrational entropy or narrowing of the gap by vibrations.", "lab_check": {"result": "This kind missed most of the marks that were set before it was compared with measurements. Only its levels passed. The figures are HSE06's, mostly for Si, Ge and GaN, and no gate oxide or silicon nitride was checked.", "levels": "Passed in HSE06 and DD-r²SCAN, and missed in the other two. 55 of 57 were found, and missed by 0.13 eV on average (10% of the gap), and by up to 0.67. DD-r²SCAN's missed by 0.13, HISS's by 0.18 and r²SCAN's by 0.28. Differences within a host missed by 0.14 eV, which is 90% of their mean size, though those over 0.2 eV had the right sign in 93% of pairs. The only three in oxides (Ga₂O₃ and ZnO) were all about 0.4 eV too shallow (34 to 71% of their depth). HSE06's gaps of GaN and AlN are 8% too narrow, and the other hybrids' 5 to 16% too wide. Oxides' gaps may be further off.", "relaxation_energies": "Missed. 20 were too large by 0.17 eV on average (53% of the measured mean), as an offset and not a factor, and the other hybrids' were larger still. In GaN about 0.07 eV of that comes from how the measured ones are defined. Changes within a host were good to 28%, and those over 0.1 eV had the right sign in 96% of pairs. Ten phonon energies were 37% too low, largely as they leave out the ions beyond the cell.", "light": "Missed. All 16 energies were too low, by 0.45 eV on average (17%; DD-r²SCAN's missed by 12% and HISS's by 11%) and by up to 1.3 in ZnO, though changes over 0.2 eV within a host all had the right sign. Ten widths in GaN were within 11% on average, but their order was unreliable.", "cross_sections": "Missed badly. 30 of 44 got a value. The 16 that release under three times their relaxation energy were off by a median factor of 10, and by up to 10⁵. The other 14 were off by a median factor of about 6,000, and by up to 10¹⁰ or more, nearly all too low, as were all 7 at attractive centres.", "barriers": "Missed. The cross-sections' own had a value for only 11, which missed by 0.02 eV on average, or as much as their size. Of the 16 classical barriers on the curves, 8 were under 0.1 eV, and the rest were 0.12 to 2.3 eV. So a high barrier or a small cross-section here doesn't show that the real capture is slow."}, "known_error": "A random sample, of 69 levels of 25 defects, was repeated in HSE06 in a cell about twice as large, at one k-point. In gaps over 2 eV the levels moved by 0.3% of the gap on average, the relaxation energies by 1.5% of their mean and the barriers by 5% of theirs. In narrower gaps those were 1.3%, 7% and 27%, the last mostly in a few cases. Cross-sections typically moved under twofold, but at worst by over 10⁵ (in Ge). By the later, fuller set of those repeats, about one in nine distances between the minima, and one in seven Huang–Rhys factors, moved by 10% or more. Searching 26 crossings in all coordinates changed their barriers by about 20% of their mean, and lowered 5 by over 0.1 eV. In a small cell, VASP's HSE06 repeated 172 sums of the two relaxation energies to 0.3% of their mean in the wider gaps, and to 0.5% in the narrower. In one more it ended in another electronic state, and was 55% higher. A barrier that rests on an extended curve is rough. Searching 61 defects again, with three times the random moves, found a lower state at 7 of their 183 stable charges (4%).", "definitions": "Q is the mass-weighted distance along the straight line from the higher charge's minimum (x = 0) to the lower's (x = 1). A charge's relaxation energy is its energy at the other's structure above its own minimum. Its phonon energy is from the cell's curvature along Q about that minimum, and its Huang–Rhys factor counts the phonons in its relaxation. A barrier on the curves is the least classical energy at which the two states meet, with the carrier at its band's edge. Tunnelling or a crossing off the line can make a real activation energy far lower, and a repulsive centre's field adds to it. Marcus's is (released − λ)²/4λ, for the mean relaxation energy λ, where the two are within twofold. A capture is inverted if it releases more than the final charge's relaxation energy. Light's energies are vertical ones, between the level and that band's edge. They're given where they lie in the gap and both charges keep the carrier on the defect, and don't show that it glows. A width is at half height, for a Gaussian. It takes one vibration along the line for all those in the cell, and so is narrower than they would give wherever soft and stiff ones both take part. A cross-section is for direct capture by many phonons alone, into one final structure, and is the coefficient over √(3kT/m), with the density-of-states mass. It leaves out capture through excited or hydrogen-like states, other vibrations, Auger capture and light, so a real one can be far larger. The carrier is taken to be in its band, though many oxides trap holes by themselves. A host's atom between the sites, with an empty site beside it, has sometimes just swung aside by about 1 Å, with its bonds whole. A small v is a vacancy.", "band_gap_eV": {"HSE06": 3.14, "DD-r²SCAN": 3.5, "HISS": 3.68, "r²SCAN": 2.61}, "level_above_valence_band_eV": {"HSE06": 0.33, "DD-r²SCAN": 0.45, "HISS": 0.5, "r²SCAN": 0.07}, "distance_between_the_minima_u½Å": {"HSE06": 0.74, "DD-r²SCAN": 0.75, "HISS": 0.84, "r²SCAN": 0.62}, "longest_move_of_an_atom_Å": {"HSE06": 0.06, "DD-r²SCAN": 0.06, "HISS": 0.08, "r²SCAN": 0.04}, "part_of_each_relaxation_energy_from_ions_beyond_the_cell_eV": 0.09, "states": [{"charge": 1, "net_spin_μB": 2, "structure_in_HSE06": "One Mg lies on a 4-fold site of Si, with 4 C at 2.09 to 2.15 Å. One V lies on a 4-fold site of Si, with 4 C at 1.81 to 1.97 Å. Those two atoms are 3.04 Å apart.", "relaxation_energy_eV": {"HSE06": 0.3, "DD-r²SCAN": 0.31, "HISS": 0.39, "r²SCAN": 0.23}, "phonon_energy_meV": {"HSE06": 56, "DD-r²SCAN": 57, "HISS": 62, "r²SCAN": 55}, "Huang_Rhys_factor": {"HSE06": 4.6, "DD-r²SCAN": 4.6, "HISS": 5.6, "r²SCAN": 3.2}}, {"charge": 0, "net_spin_μB": 1, "structure_in_HSE06": "One Mg lies on a 4-fold site of Si, with 4 C at 2.06 to 2.18 Å. One V lies on a 4-fold site of Si, with 4 C at 1.80 to 1.96 Å. Those two atoms are 3.08 Å apart.", "relaxation_energy_eV": {"HSE06": 0.34, "DD-r²SCAN": 0.35, "HISS": 0.44, "r²SCAN": 0.24}, "phonon_energy_meV": {"HSE06": 64, "DD-r²SCAN": 65, "HISS": 67, "r²SCAN": 63}, "Huang_Rhys_factor": {"HSE06": 4.6, "DD-r²SCAN": 4.7, "HISS": 6.0, "r²SCAN": 3.2}}], "electron_capture": {"reaction": "Mg_Si–V_Si(+1) + e⁻ → Mg_Si–V_Si(0)", "centre": "attractive", "energy_released_eV": {"HSE06": 2.82, "DD-r²SCAN": 3.05, "HISS": 3.18, "r²SCAN": 2.53}, "barrier_rests_on_an_extended_curve_in": "HSE06, DD-r²SCAN, HISS and r²SCAN", "barrier_on_the_curves_eV": {"HSE06": "over 2.5", "DD-r²SCAN": "over 2.5", "HISS": "over 2.5", "r²SCAN": "over 2.5"}, "Marcus's_barrier_eV": {"HSE06": "over 2.5", "DD-r²SCAN": "over 2.5", "HISS": "over 2.5", "r²SCAN": "over 2.5"}, "emitted_light_eV": {"HSE06": 2.48, "DD-r²SCAN": 2.7, "HISS": 2.73, "r²SCAN": 2.29}, "its_width_at_0_K_eV": {"HSE06": 0.34, "DD-r²SCAN": 0.35, "HISS": 0.43, "r²SCAN": 0.3}, "absorbed_light_that_frees_the_carrier_eV": {"HSE06": 3.12, "DD-r²SCAN": 3.36, "HISS": 3.56}, "doubts_on_the_cross_section": "In HSE06 the capture releases over three times its relaxation energy, where one vibration gives far too little, and other routes usually take over. An attractive centre often captures much faster through its hydrogen-like states.", "direct_multiphonon_cross_section_at_300_K_cm²": {"HSE06": "under 1e-24", "DD-r²SCAN": "under 1e-24", "HISS": "under 1e-24", "r²SCAN": "under 1e-24"}, "in_HSE06": {"coupling_eV_per_u½Å": 0.0088, "coupling_taken_at": "Mg_Si–V_Si(0)", "Sommerfeld_factor_at_300_K": 9.5}}, "hole_capture": {"reaction": "Mg_Si–V_Si(0) + h⁺ → Mg_Si–V_Si(+1)", "centre": "neutral", "energy_released_eV": {"HSE06": 0.33, "DD-r²SCAN": 0.45, "HISS": 0.5, "r²SCAN": 0.07}, "barrier_rests_on_an_extended_curve_in": "HSE06", "barrier_on_the_curves_eV": {"HSE06": 0.0, "DD-r²SCAN": 0.02, "HISS": 0.01, "r²SCAN": 0.03}, "Marcus's_barrier_eV": {"HSE06": 0.0, "DD-r²SCAN": 0.01, "HISS": 0.0, "r²SCAN": 0.03}, "emitted_light_eV": {"DD-r²SCAN": 0.14, "HISS": 0.12}, "absorbed_light_that_frees_the_carrier_eV": {"HSE06": 0.66, "DD-r²SCAN": 0.8, "HISS": 0.95, "r²SCAN": 0.32}, "direct_multiphonon_cross_section_at_300_K_cm²": {"HSE06": 7.1e-15, "DD-r²SCAN": 5.6e-15, "HISS": 7.4e-15, "r²SCAN": 2.1e-15}, "its_range_among_the_hybrids_in_decades": 0.1, "in_HSE06": {"coupling_eV_per_u½Å": 0.053, "coupling_taken_at": "Mg_Si–V_Si(+1)", "Sommerfeld_factor_at_300_K": 1.0, "coefficient_at_300_K_cm³_per_s": 6.5e-08, "cross_section_cm²": {"150 K": 1e-14, "450 K": 5.5e-15}, "its_activation_energy_near_300_K_eV": -0.01}}, "agreement_between_methods": {"the_level_lies": {"in the gap's lower half": "HSE06, DD-r²SCAN, HISS and r²SCAN"}, "the_lower_barrier_on_the_curves_is": {"the hole's": "HSE06, DD-r²SCAN, HISS and r²SCAN"}, "the_electron's_capture_is": {"inverted": "HSE06, DD-r²SCAN, HISS and r²SCAN"}, "the_hole's_capture_is": {"inverted": "HSE06, DD-r²SCAN and HISS", "not inverted": "r²SCAN"}, "range_of_λ_among_the_hybrids_as_percent_of_its_mean": 28}, "atoms_in_HSE06": {"orbital_that_takes_the_carrier": "By Löwdin's projections at x = 0.5 and one k-point, which can make like atoms differ, it has 33% on C6 (mostly p) and 28% on C7 (mostly p), and 8% on the half of the atoms that is furthest from the defect.", "bonds_and_near_distances_that_change_most_Å_from_+1_to_0": ["C6–Mg1 2.124 → 2.055", "C7–Mg1 2.153 → 2.086", "C5–Mg1 2.124 → 2.176", "Si1–C6 1.861 → 1.813", "C7–Si4 1.859 → 1.821", "C1–Mg1 2.089 → 2.119"], "columns": "atom | place at x = 0, in Å from the defect's middle | move to x = 1, in Å | moments at x = 0 and 1, in μB | Bader charges likewise", "nearest_atoms": ["Mg1 | 0.78 -0.45 1.22 | 0.04 0.02 0.04 | 0.12 0.06 | 1.62 1.63", "V1 | -0.78 0.45 -1.22 | 0.01 -0.01 0.00 | -0.01 0.00 | 1.71 1.71", "C1 | -0.94 0.54 0.57 | 0.00 -0.01 0.00 | 0.01 0.01 | -2.26 -2.24", "C2 | -0.74 2.25 -1.85 | 0.00 0.00 0.00 | 0.00 0.00 | -2.46 -2.47", "C3 | -2.33 -0.49 -1.85 | 0.00 0.00 0.00 | 0.00 0.00 | -2.46 -2.48", "C4 | 0.85 -0.49 -1.80 | 0.01 0.00 -0.01 | 0.03 0.02 | -2.51 -2.51", "C5 | 0.81 -2.49 0.63 | -0.01 -0.02 -0.01 | 0.37 0.45 | -2.53 -2.44", "C6 | 2.57 0.54 0.63 | -0.04 -0.03 -0.01 | 0.37 0.03 | -2.53 -2.87", "C7 | 0.82 -0.47 3.38 | -0.02 -0.01 -0.02 | 0.30 0.05 | -2.59 -2.84", "Si1 | 2.40 0.44 -1.22 | 0.01 0.01 0.04 | 0.04 0.00 | 2.86 2.87", "Si2 | 2.36 2.24 1.33 | 0.02 -0.04 -0.03 | 0.03 0.01 | 2.87 2.88", "Si3 | 3.94 -0.48 1.33 | -0.03 0.03 -0.03 | 0.03 0.00 | 2.88 2.88", "Si4 | -0.75 -1.36 3.84 | 0.02 0.01 0.01 | 0.03 0.00 | 2.86 2.87"]}, "curves_in_HSE06": {"columns": "x | Q in u½Å | the cell's energy in eV above its own minimum, of Mg_Si–V_Si(+1) | of Mg_Si–V_Si(0). Brackets mark a point that the curve leaves out, as one charge's electrons are changing their state there or before it, and a dash one that wasn't obtained.", "points": ["-3.66 | -2.72 | 2.605 | –", "-2.72 | -2.02 | 1.415 | –", "-1.77 | -1.31 | 0.595 | –", "-0.82 | -0.61 | 0.131 | (0.476)", "0.00 | 0.00 | 0.000 | 0.247", "0.25 | 0.19 | 0.013 | 0.144", "0.50 | 0.37 | 0.052 | 0.065", "0.75 | 0.56 | 0.118 | 0.017", "1.00 | 0.74 | 0.212 | 0.000", "1.73 | 1.28 | (0.634) | 0.147", "2.47 | 1.83 | (1.203) | 0.609", "3.20 | 2.37 | – | 1.406", "3.97 | 2.95 | – | 2.605"]}, "host_crystal": {"primitive_cell_Å": ["3.0779 0.0000 0.0000", "-1.5390 2.6655 0.0000", "0.0000 0.0000 10.0772"], "supercell_matrix": [[0, 4, 0], [2, -1, -1], [-5, -2, 0]], "nearest_image_Å": 12.3, "means_over_directions_in_r²SCAN": {"optical_permittivity": 6.64, "static_permittivity": 10.0, "mean_longitudinal_optical_phonon_meV": 121}, "masses_of_one_band_and_valley_in_HSE06": {"electron": {"density_of_states": 0.35, "harmonic_mean": 0.34}, "hole": {"density_of_states": 1.6, "harmonic_mean": 0.68}}}, "run_times": ["HSE06 relaxation and search for lower electronic states in our DFT code, 3 runs (160 atoms): 26 to 37 s each on one H100.", "HSE06 in our DFT code: both charges' relaxations, the points of both curves, and the searches for lower electronic states (160 atoms): 203 s on one H100.", "HSE06 relaxation of the perfect supercell, and band edges in the primitive cell, in our DFT code (160 atoms): 12 s on one H200.", "HSE06 electron–phonon couplings with the band edges in our DFT code (160 atoms): 135 s on one H100.", "DD-r²SCAN in our DFT code: both charges' relaxations, the points of both curves, and the searches for lower electronic states (160 atoms): 243 s on one H100.", "DD-r²SCAN relaxation of the perfect supercell, and band edges in the primitive cell, in our DFT code (160 atoms): 15 s on one H100.", "HISS in our DFT code: both charges' relaxations, the points of both curves, and the searches for lower electronic states (160 atoms): 334 s on one H100.", "HISS relaxation of the perfect supercell, and band edges in the primitive cell, in our DFT code (160 atoms): 33 s on one H200.", "r²SCAN in our DFT code: both charges' relaxations, the points of both curves, and the searches for lower electronic states (160 atoms): 934 s on 32 vCPUs (Intel Xeon 6975P-C).", "r²SCAN relaxation of the perfect supercell, and band edges in the primitive cell, in our DFT code (160 atoms): 17 s on 32 vCPUs (AMD EPYC)."]}